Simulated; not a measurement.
{"material": "amorphous P₁₅Se₅₅Te₃₀", "family": "selector and phase-change alloys", "design": {"base": "Se", "second": "P", "second_percent": 15, "third": "Te", "third_percent": 30, "fourth": null, "fourth_percent": 0}, "nominal_atomic_percent": {"P": 15.0, "Se": 55.0, "Te": 30.0}, "method": "One cell of this glass, which learned potentials quenched from the melt and DFT then relaxed. One cell's values scatter about the glass's. The melts were cooled under a load, which was chosen to bring six trial glasses near their measured densities. So fast a quench leaves more disorder than a real glass has, and the composition may really crystallise or unmix. VASP then calculated the cells in r²SCAN+rVV10 at one k-point, without spin. A cell counts as relaxed if no force is over 0.15 eV/Å. A learned potential proposes how the ions follow a strain or a field, and directions in which it slides are pinned. That can leave one cell's modulus a fifth too high. The moduli are Voigt's averages, an upper bound. Neighbours are counted within 0.4 Å of the sum of their covalent radii but not across four-membered rings, and their means are over the atoms. The mean bond length averages each kind of bond's median. The formation energy is from the elements' crystals and molecules, whose runs had their own cutoff and k-meshes, with no correction. The electrons' responses are plain r²SCAN's. The spectrum is of independent electrons on a finer mesh, with the empty bands raised by HSE06's shift. Tauc's line is fitted where α is 100,000 to 400,000 per cm. The index is at 1550 nm, from that spectrum alone. The index leaves out the defects' absorption, below the Tauc gap or under 0.25 eV in r²SCAN. A nearly gapless cell's index can be a fifth from the others'.", "check_against_measurements": {"summary": "Against measurements on chalcogenide films and glasses, this method's mean error, and its root-mean-square error in a change, were: density 3% low and 4% (32 cases, and 1 with no value); Young's modulus 14% low and 20% (32 cases); index 7% high and 11% (18 cases); dielectric constant κ 4% high and 24% (8 cases, and 2 with no value); Tauc gap 22% low and 29% (27 cases). Over amorphous materials of all sorts, they were 1% high and 2% for 50 bond lengths, and 1% high and 13% for 53 coordination numbers. Between like materials the Tauc gap did no better than predicting no change. There were too few cases to judge dielectric constant κ. No formation energy or thermal conductivity was compared.", "properties": {"density": {"bar": "met", "least_change_taken_as_resolved": "10%"}, "Young's modulus": {"bar": "missed, with an error in a change of 20%, against a bar of 13% and 44% for predicting no change", "least_change_taken_as_resolved": "22%"}, "refractive index": {"bar": "missed, with an error in a change of 11%, against a bar of 3.5% and 22% for predicting no change", "least_change_taken_as_resolved": "13%"}, "mean bond length": {"bar": "missed, with an error in a change of 2.7% among films, against a bar of 2% and 22% for predicting no change", "least_change_taken_as_resolved": "4%"}, "mean coordination number": {"bar": "missed, with an error in a change of 13% (15% among films), against a bar of 10% and 69% for predicting no change", "least_change_taken_as_resolved": "17%"}}, "failed": {"Tauc gap, between like materials": "an error in a change of 29%, against a bar of 9% and 24% for predicting no change"}}, "atoms_in_the_cell": {"P": 14, "Se": 53, "Te": 29}, "density_g_per_cm3": 4.558, "youngs_modulus_gpa": 16.975, "mean_coordination": 2.229, "mean_bond_length_angstrom": 2.48, "formation_energy_ev_per_atom": 0.072, "bulk_modulus_gpa": 12.781, "shear_modulus_gpa": 6.638, "failures": [], "structure_from_the_learned_potential": {"cubic_cell_side_angstrom": 14.386, "positions_angstrom": {"P": [[11.458, 11.756, 13.152], [10.459, 12.283, 6.281], [11.927, 13.118, 7.775], [11.959, 0.641, 12.076], [11.829, 5.477, 10.063], [4.811, 4.704, 12.208], [13.127, 7.168, 12.779], [10.995, 1.036, 10.088], [5.006, 11.417, 2.718], [10.407, 0.526, 13.694], [6.238, 13.643, 0.909], [6.235, 8.019, 2.285], [11.752, 9.259, 6.178], [7.139, 10.779, 2.607]], "Se": [[13.046, 13.015, 12.032], [11.228, 9.832, 12.291], [2.791, 5.897, 8.442], [9.731, 10.673, 7.584], [2.068, 8.097, 8.009], [9.552, 12.956, 12.918], [6.327, 13.603, 7.956], [12.5, 0.772, 7.073], [0.226, 5.405, 13.014], [3.83, 12.068, 6.319], [5.352, 0.383, 2.51], [4.414, 9.255, 3.057], [3.658, 2.054, 4.671], [9.113, 1.971, 10.907], [14.18, 9.29, 1.578], [6.444, 10.671, 12.086], [7.015, 4.423, 12.074], [1.758, 12.565, 3.439], [13.634, 11.955, 8.353], [11.87, 11.727, 0.928], [13.969, 8.083, 10.791], [5.947, 1.456, 7.257], [3.876, 3.149, 10.994], [4.155, 4.682, 14.336], [7.22, 5.4, 6.985], [2.563, 14.285, 10.284], [14.057, 3.76, 4.096], [3.557, 9.569, 9.132], [4.222, 6.811, 11.543], [12.128, 7.622, 9.29], [11.893, 11.155, 4.897], [13.18, 2.394, 12.44], [9.677, 9.14, 1.56], [8.147, 12.575, 1.693], [0.954, 2.826, 8.08], [10.32, 7.873, 4.994], [4.807, 12.087, 11.091], [10.476, 0.515, 4.072], [7.724, 10.903, 4.805], [4.844, 11.892, 0.447], [4.918, 6.161, 2.907], [9.558, 5.704, 2.464], [1.499, 1.176, 1.341], [6.775, 0.388, 13.536], [10.348, 13.34, 9.44], [2.1, 10.936, 5.072], [11.176, 6.123, 12.184], [7.843, 10.532, 10.173], [7.232, 1.351, 5.31], [13.456, 8.178, 4.99], [6.005, 8.228, 0.023], [9.975, 5.374, 8.723], [2.015, 14.149, 12.522]], "Te": [[1.998, 0.741, 6.249], [7.892, 8.413, 5.471], [0.306, 0.376, 9.011], [2.39, 3.078, 2.708], [0.576, 4.946, 9.56], [8.158, 3.384, 8.759], [11.367, 7.192, 1.439], [8.549, 8.759, 13.723], [13.842, 6.427, 6.957], [1.349, 7.347, 2.27], [3.087, 7.275, 13.861], [1.454, 10.894, 0.484], [9.674, 1.411, 6.333], [8.181, 5.021, 0.065], [14.2, 5.097, 1.189], [1.974, 9.573, 12.513], [12.168, 0.036, 1.094], [5.157, 10.093, 7.193], [10.415, 3.071, 3.184], [0.032, 14.088, 4.643], [6.203, 6.933, 8.72], [2.733, 2.109, 13.454], [11.819, 4.337, 5.333], [6.49, 4.333, 3.709], [1.424, 5.038, 5.561], [8.461, 8.077, 9.96], [6.396, 14.004, 10.53], [11.959, 2.956, 0.586], [6.971, 2.821, 1.376]]}}, "structure_relaxed_by_dft": {"cubic_cell_side_angstrom": 14.472, "positions_angstrom": {"P": [[11.658, 12.013, 13.245], [10.567, 12.244, 6.785], [12.13, 12.937, 8.193], [11.931, 0.869, 12.252], [11.806, 5.51, 10.027], [5.126, 4.527, 12.143], [13.292, 7.363, 12.677], [11.189, 1.13, 10.171], [5.108, 11.719, 3.058], [10.361, 0.647, 13.835], [6.292, 14.141, 1.065], [5.913, 8.156, 2.386], [11.554, 9.189, 6.256], [7.134, 10.997, 2.568]], "Se": [[13.222, 13.489, 12.282], [11.611, 10.175, 12.275], [2.873, 5.808, 8.352], [9.224, 10.972, 7.784], [2.156, 7.996, 7.868], [9.654, 13.113, 13.096], [6.969, 13.543, 8.262], [12.737, 0.296, 7.152], [0.278, 5.647, 13.15], [3.933, 12.36, 7.036], [5.696, 1.299, 2.439], [4.251, 9.602, 3.187], [3.055, 1.165, 4.029], [9.23, 2.103, 10.712], [14.179, 9.671, 1.517], [6.359, 10.745, 12.524], [7.269, 4.552, 12.057], [1.598, 10.938, 4.4], [13.501, 11.471, 8.792], [11.984, 12.001, 0.969], [14.268, 7.779, 10.563], [6.371, 1.178, 7.212], [4.275, 3.131, 10.67], [4.315, 3.75, 14.152], [7.299, 5.642, 6.907], [3.063, 0.033, 10.197], [13.842, 3.77, 3.876], [3.483, 9.396, 9.288], [4.219, 6.586, 11.773], [12.302, 7.62, 9.242], [11.709, 11.243, 5.13], [13.016, 2.768, 12.608], [9.675, 9.292, 1.472], [8.039, 13.074, 2.116], [1.278, 2.531, 7.867], [10.167, 7.94, 4.931], [4.836, 12.131, 11.349], [10.914, 0.428, 3.76], [7.715, 10.991, 4.786], [4.672, 12.564, 0.888], [4.737, 6.339, 3.231], [9.887, 5.993, 2.321], [1.261, 1.752, 0.578], [6.789, 0.576, 13.672], [10.52, 13.48, 9.754], [1.769, 11.512, 6.628], [11.342, 6.326, 12.175], [7.901, 10.514, 10.75], [7.416, 0.462, 5.254], [13.379, 8.35, 5.168], [5.565, 8.031, 0.146], [9.853, 5.641, 8.88], [2.762, 0.24, 12.511]], "Te": [[0.825, 0.398, 5.045], [7.745, 8.48, 5.491], [0.736, 0.414, 9.157], [2.354, 3.056, 2.472], [0.758, 4.616, 9.339], [8.411, 3.403, 8.448], [11.687, 7.603, 1.421], [8.575, 8.42, 13.884], [13.915, 6.323, 6.835], [1.224, 7.685, 2.289], [3.139, 7.044, 14.173], [1.472, 11.034, 0.232], [9.878, 0.39, 6.28], [8.728, 5.534, 0.028], [14.209, 5.442, 1.297], [1.993, 9.251, 12.738], [12.252, 0.306, 1.095], [5.204, 10.157, 7.586], [10.335, 2.954, 3.369], [0.223, 12.921, 3.294], [6.197, 6.971, 8.775], [2.294, 2.748, 12.706], [11.797, 4.342, 5.396], [6.629, 4.701, 3.719], [1.247, 4.958, 5.197], [8.352, 8.062, 10.263], [6.604, 13.94, 10.737], [11.878, 3.198, 0.606], [7.016, 3.425, 1.267]]}}, "run_times": ["melt and quench on a learned NEP in LAMMPS, and an anneal on PET-MAD-S 1.6, 6 runs (96 to 104 atoms): 1,000 to 1,314 s each on 4 vCPUs (AMD EPYC).", "r²SCAN+rVV10 relaxation in VASP, 6 runs (96 to 104 atoms): 714 to 2,616 s each on 16 vCPUs (AMD EPYC, Intel Xeon).", "r²SCAN response to a field in VASP, 2 runs (96 to 104 atoms): 1,118 to 1,354 s each on 16 vCPUs (Intel Xeon).", "r²SCAN+rVV10 force constants in VASP, 2 runs (96 to 104 atoms): 474 to 719 s each on 16 vCPUs (AMD EPYC, Intel Xeon).", "r²SCAN+rVV10 elastic constants in VASP, 6 runs (96 to 104 atoms): 947 to 1,743 s each on 16 vCPUs (AMD EPYC, Intel Xeon).", "HSE06 levels in VASP, 4 runs (96 to 104 atoms): 136 to 290 s each on 16 vCPUs (AMD EPYC, Intel Xeon).", "r²SCAN optical spectrum in VASP, 4 runs (96 to 104 atoms): 475 to 970 s each on 16 vCPUs (AMD EPYC, Intel Xeon).", "r²SCAN response to a field in VASP, with no result, 2 runs: 74 to 125 s each on 16 vCPUs (AMD EPYC, Intel Xeon)."]}